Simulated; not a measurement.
{"formula": "Ag3Sn2Si3P6", "space_group": "I-43m", "property": "infrared spectrum", "method": {"name": "r²SCAN, from the harmonic vibrations at Γ and the Born charges", "program": "dft", "known_error": "In our tests of r²SCAN on 200 measured infrared and Raman lines of 41 crystals, half of the frequencies were within 1.6% and nine in ten within 7%, soft ones worst, but no intensity was compared with a measurement."}, "notes": ["By symmetry, the optical modes are 4A1 + 6E, seen in Raman spectra alone; 12T2, seen in both Raman and infrared spectra; and 2A2 + 9T1, seen in neither.", "Only a few kinds of bond are examined in naming a mode's motion, so it may also stretch others.", "The lines are at their harmonic, transverse frequencies. Stability away from Γ wasn't calculated. Intensities are areas, averaged over directions and for a mole of the formula as it's written. A relative one has the largest as 100, and is null where symmetry forbids the line. Only the main shares of the kinetic energy are given.", "The values leave out spin–orbit coupling."], "caution": "Some of these results are doubtful; see the notes after them.", "values": {"infrared_active_lines": 12, "strongest_line_cm-1": 473, "its_intensity_km_per_mol": 1377, "total_intensity_km_per_mol": 3759, "highest_polar_longitudinal_frequency_cm-1": 479, "lines": [{"frequency_cm-1": 54, "symmetry": "T1", "relative_intensity": null, "raman_active": false, "kinetic_energy": "Ag 93%"}, {"frequency_cm-1": 58, "symmetry": "T2", "relative_intensity": 5, "raman_active": true, "kinetic_energy": "Ag 43%, Sn 39%"}, {"frequency_cm-1": 70, "symmetry": "E", "relative_intensity": null, "raman_active": true, "kinetic_energy": "Ag 84%"}, {"frequency_cm-1": 76, "symmetry": "T1", "relative_intensity": null, "raman_active": false, "kinetic_energy": "Ag 68%, Sn 27%"}, {"frequency_cm-1": 94, "symmetry": "T2", "relative_intensity": 1, "raman_active": true, "kinetic_energy": "Ag 75%, Sn 20%"}, {"frequency_cm-1": 95, "symmetry": "T1", "relative_intensity": null, "raman_active": false, "kinetic_energy": "Sn 53%, Ag 35%"}, {"frequency_cm-1": 101, "symmetry": "E", "relative_intensity": null, "raman_active": true, "kinetic_energy": "Sn 83%"}, {"frequency_cm-1": 104, "symmetry": "T2", "relative_intensity": 3, "raman_active": true, "kinetic_energy": "Ag 67%, Sn 24%"}, {"frequency_cm-1": 107, "symmetry": "A1", "relative_intensity": null, "raman_active": true, "kinetic_energy": "Sn 76%, Ag 15%"}, {"frequency_cm-1": 118, "symmetry": "T2", "relative_intensity": 1, "raman_active": true, "kinetic_energy": "Ag 55%, Sn 32%"}, {"frequency_cm-1": 125, "symmetry": "A2", "relative_intensity": null, "raman_active": false, "kinetic_energy": "P 54%, Si 46%"}, {"frequency_cm-1": 139, "symmetry": "T2", "relative_intensity": 9, "raman_active": true, "kinetic_energy": "P 31%, Sn 29%, Si 25%"}, {"frequency_cm-1": 141, "symmetry": "A1", "relative_intensity": null, "raman_active": true, "kinetic_energy": "Ag 84%, Sn 15%"}, {"frequency_cm-1": 162, "symmetry": "T1", "relative_intensity": null, "raman_active": false, "kinetic_energy": "P 58%, Si 39%"}, {"frequency_cm-1": 191, "symmetry": "T1", "relative_intensity": null, "raman_active": false, "kinetic_energy": "P 51%, Si 42%"}, {"frequency_cm-1": 206, "symmetry": "E", "relative_intensity": null, "raman_active": true, "kinetic_energy": "P 61%, Si 35%"}, {"frequency_cm-1": 223, "symmetry": "T2", "relative_intensity": 0, "raman_active": true, "kinetic_energy": "P 58%, Si 34%"}, {"frequency_cm-1": 226, "symmetry": "T2", "relative_intensity": 5, "raman_active": true, "kinetic_energy": "P 65%, Si 29%"}, {"frequency_cm-1": 278, "symmetry": "T1", "relative_intensity": null, "raman_active": false, "kinetic_energy": "P 89%"}, {"frequency_cm-1": 287, "symmetry": "T2", "relative_intensity": 9, "raman_active": true, "kinetic_energy": "P 91%"}, {"frequency_cm-1": 295, "symmetry": "A1", "relative_intensity": null, "raman_active": true, "kinetic_energy": "P 97%"}, {"frequency_cm-1": 297, "symmetry": "T2", "relative_intensity": 53, "raman_active": true, "kinetic_energy": "P 85%"}, {"frequency_cm-1": 329, "symmetry": "E", "relative_intensity": null, "raman_active": true, "kinetic_energy": "P 92%"}, {"frequency_cm-1": 333, "symmetry": "T1", "relative_intensity": null, "raman_active": false, "kinetic_energy": "P 95%"}, {"frequency_cm-1": 348, "symmetry": "A1", "relative_intensity": null, "raman_active": true, "kinetic_energy": "P 93%"}, {"frequency_cm-1": 360, "symmetry": "E", "relative_intensity": null, "raman_active": true, "kinetic_energy": "P 96%"}, {"frequency_cm-1": 446, "symmetry": "E", "relative_intensity": null, "raman_active": true, "kinetic_energy": "Si 59%, P 41%", "motion": "stretches Si–P"}, {"frequency_cm-1": 456, "symmetry": "T2", "relative_intensity": 0, "raman_active": true, "kinetic_energy": "Si 63%, P 37%", "motion": "stretches Si–P"}, {"frequency_cm-1": 458, "symmetry": "T1", "relative_intensity": null, "raman_active": false, "kinetic_energy": "Si 55%, P 45%", "motion": "stretches Si–P"}, {"frequency_cm-1": 461, "symmetry": "A2", "relative_intensity": null, "raman_active": false, "kinetic_energy": "Si 54%, P 46%", "motion": "stretches Si–P"}, {"frequency_cm-1": 465, "symmetry": "T2", "relative_intensity": 88, "raman_active": true, "kinetic_energy": "Si 70%, P 30%", "motion": "stretches Si–P"}, {"frequency_cm-1": 471, "symmetry": "T1", "relative_intensity": null, "raman_active": false, "kinetic_energy": "Si 55%, P 45%", "motion": "stretches Si–P"}, {"frequency_cm-1": 473, "symmetry": "T2", "relative_intensity": 100, "raman_active": true, "kinetic_energy": "Si 52%, P 48%", "motion": "stretches Si–P"}]}, "structure": {"cell": {"a": 10.407}, "sites": [["Ag", "12e", 0.1966, 0, 0], ["Sn", "8c", 0.2053, 0.2053, 0.2053], ["Si", "12d", 0.25, 0.5, 0], ["P", "24g", 0.1257, 0.1257, 0.6266]], "relaxed_in": "r²SCAN", "starting_structure": "a measured one from the Crystallography Open Database"}, "ground_state": {"method": "r²SCAN", "program": "dft", "energy_above_hull_meV_per_atom": 0, "magnetic_order": "none"}, "notes_on_the_results": {"notes": ["The second strongest line, at 465 cm⁻¹, is 88% as strong as the strongest, so a small error could make them change places.", "The Born charges, as means over directions and each element's atoms, are 1.02 for Ag, 1.54 for Sn, 1.80 for Si and −1.92 for P. A line's dipole needn't follow from the mean Born charges, since their principal values run from 0.43 to 1.36 for Ag, from 1.15 to 2.31 for Sn, from 0.51 to 2.44 for Si and from −2.41 to −1.47 for P. A flat surface's strongest phonon polariton, at which the permittivity is −1, lies at 478 cm⁻¹.", "The remaining notes are on the crystal's structure and ground state.", "In r²SCAN, a gap as narrow as this crystal's is often half the real one, or less."]}, "run_times": {"this_property": ["r²SCAN DFPT Γ-point phonons, permittivity and Born charges with their ground state (28 atoms, 4×4×4 k-mesh, further k-points of its own for the field's response): 6.2 min on 16 vCPUs (AMD EPYC)."]}}